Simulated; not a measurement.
{"film": "hydrogenated amorphous silicon carbonitride (SiCN:H) with 39% H", "guest": "Pb", "charge": "0", "method": "Plane-wave PAW DFT in our DFT code, at Γ, in fixed periodic cells with one added atom of the guest. Many starts were proposed by a learned potential, and r²SCAN found every structure here, with a cutoff of 330 eV, coarse grids and a held total spin. Energies are single points at those structures, with a free spin and the program's search for lower electronic states, in r²SCAN, r²SCAN+rVV10 and PBEsol at 570 eV, and in HSE06 and DD-PBE0 at 510 eV. (The cutoffs are smooth, and the program's warnings quote their upper ends, 10% higher.) Another method may prefer another site, spin or path than r²SCAN's. DD-PBE0 is PBE0 with 1/ε∞ of exact exchange, here 0.3. A full shell with a wide gap was tested for a magnetic state only in r²SCAN. There is no spin–orbit coupling, and no thermal or zero-point term. A cell's highest filled and lowest empty Kohn–Sham levels are given where they lie at the guest, shifted for its images, which can put them outside the gap.", "cells": "The film is modelled by 5 periodic cells, with no surface, which were chosen from 12 for a low energy and a wide gap. Each was built from chosen groups, with no dangling bond, by Wooten, Winer and Weaire's bond switching on our own rough springs, at a chosen 1.9 g/cm³, so its chemistry is assumed, and a deposited film has more defects. The learned potential PET-MAD-S 1.6 then relaxed each, with or without a brief anneal, and kept whichever of 50 or more local disturbances lowered it, and r²SCAN+rVV10 relaxed it to zero stress. This record uses 4 of them.", "check_against_measurements": "This film and charge haven't been checked. In the method's main check, which it missed, singly charged ions' barriers in SiO₂ and As₂Se₃ were about a quarter too low. Six looser comparisons were from 56% too low to 31% too high, and four disputed or doubtful measurements were missed by factors of 2 to 9.", "known_errors": "Cells' barriers scatter by a median 21% of their mean. A missed chain leaves a barrier too high, and a missed site too low. Searched twice as hard from another seed, 11 barriers under 2.8 eV moved by a mean of 7% (37% at worst). Higher ones are usually too high: 11 moved by a mean of 12% (39% at worst), mostly downwards. The RPA, at r²SCAN's structures, differed from 113 full shells' barriers by a mean of 4%, and VASP's r²SCAN from 14 barriers by 1%. In cells four times as large, 9 barriers at charge +1 moved by a mean of 1.4%, and 3 other saddles weren't found again. Real films have rarer and deeper traps, and other defects, than a few small cells do.", "film_alone": {"atoms_in_a_cell": {"Si": 36, "N": 22, "C": 28, "H": 54}, "density_g_per_cm3": 1.89, "r²SCAN_permittivity_at_Γ_as_a_median_of_three_cells": {"static": 4.92, "optical": 3.31}, "gap_at_Γ_eV": {"r²SCAN": 4.04, "r²SCAN+rVV10": 3.95, "PBEsol": 3.52, "HSE06": 4.76, "DD-PBE0": 5.89}}, "definitions": "A cell's barrier is the highest top on the lowest chain of hops found that takes the guest from its lowest site to a site at least 10 Å away, and counts from the lowest site. The search, in r²SCAN, pulled the guest from the low sites in many directions, ran elastic bands between some of them, converged the saddles that mattered, and relaxed to both sides of each. The other methods were run only at the first site and r²SCAN's one or two highest tops, so they can miss their own highest. It's that atom's own barrier, with no field and no other defect. The charge is the whole cell's, and the barrier has no correction for its images. The film's strain energy is that of its atoms as they stand, with the guest taken away, over the untouched film. Its lasting change compares the last site with the first, each emptied and relaxed. Two of the film's atoms count as bonded up to 0.33 Å over their covalent radii's sum, unless both are Si, Ge, B or P and they share two or more N, O or C neighbours. A bond is listed as broken or made only if their distance also changes by over 0.5 Å, and a metal's contacts with metals, Si or Ge aren't listed.", "this_charge's_mean_energy_over_the_stablest_at_mid-gap_eV": {"r²SCAN": 0.0, "HSE06": 0.0}, "mean_barrier_eV": {"r²SCAN": 3.0, "r²SCAN+rVV10": 2.97, "PBEsol": 2.76, "HSE06": 3.08, "DD-PBE0": 3.14}, "methods_spread_percent_of_r²SCAN's": 13, "methods_agree_on_the_cells'_order": true, "rates": {"about": "log₁₀ of the rate a second of such a move, from each method's mean barrier, with an assumed prefactor of 10¹³ a second, no field, and the film and the charge unchanged. An error of 0.2 eV is 1.5 powers of ten at 400 °C.", "100 °C": {"r²SCAN": -27.5, "r²SCAN+rVV10": -27.1, "PBEsol": -24.3, "HSE06": -28.6, "DD-PBE0": -29.4, "r²SCAN's_slowest_and_fastest_cells": [-45.0, -18.7]}, "400 °C": {"r²SCAN": -9.5, "r²SCAN+rVV10": -9.2, "PBEsol": -7.7, "HSE06": -10.1, "DD-PBE0": -10.5, "r²SCAN's_slowest_and_fastest_cells": [-19.1, -4.6]}}, "by_cell": {"cell 1": {"search": "155 pulls and 10 bands met 103 sites and 20 converged saddles, in 10,258 force calls, of which the last 3,709 gained little or nothing.", "barrier_eV": {"r²SCAN": 2.35, "r²SCAN+rVV10": 2.36, "PBEsol": 2.31, "HSE06": 2.41, "DD-PBE0": 2.47}, "r²SCAN": {"lowest_site": {"film's_bonds_changed": {"broken": {"N–H": 1}}, "neighbours_Å": "H 1.88, N 2.24", "guest's_Bader_charge_e": 0.94, "cell's_moment_μB": 0, "film's_strain_energy_eV": 4.65, "atoms_within_3.6_Å_of_the_guest_xyz": "H 0.56 0.26 -1.77; N -1.44 1.70 -0.24; H 1.73 1.70 0.23; H -2.23 -1.38 0.50; H 1.80 0.46 2.31; H -1.70 -1.47 -2.11; H 0.55 1.61 2.79; Si -0.85 2.96 -1.30; Si -2.42 2.26 1.10; H -2.27 0.33 2.74; H 0.75 -2.50 2.45"}, "highest_top": {"distance_from_the_lowest_site_Å": 5.7, "film's_bonds_changed_since_then": "none", "neighbours_Å": "H 1.84, H 2.10", "guest's_Bader_charge_e": 1.01, "cell's_moment_μB": 0, "lowest_empty_level": {"over_the_film's_valence_edge_eV": 1.02, "share_on_the_guest": 0.52}, "film's_strain_energy_eV": 5.36, "atoms_within_3.6_Å_of_the_guest_xyz": "H -1.23 1.36 -0.11; H 0.67 1.37 1.44; H -0.44 0.64 -2.78; H -1.21 0.10 2.66; H -1.07 -1.70 2.59; H -3.26 0.80 -0.27; H 3.23 0.83 0.63; Si 1.77 2.47 1.61; H -2.65 -2.00 -1.13; C -1.17 -0.82 3.24"}, "hops": [{"top_eV": 2.31, "neighbours_at_the_top_Å": "H 1.91, C 2.55, N 2.64, Si 2.85", "next_site_eV": 1.86, "neighbours_there_Å": "H 1.89, C 2.41, N 2.53", "guest_moves_Å": 4.0, "film's_largest_move_Å": 6.2}, {"top_eV": 2.35, "neighbours_at_the_top_Å": "H 1.84, H 2.10", "next_site_eV": 0.0, "neighbours_there_Å": "H 1.88, N 2.24", "guest_moves_Å": 8.6, "film's_largest_move_Å": 6.2, "lesser_sites_passed": 3}], "film's_bonds_changed_at_the_end": "none", "lasting_change_in_the_film_eV": 0.0}}, "cell 2": {"search": "8 paths that a learned potential proposed, 558 pulls (163 of them drawing together atoms of the film that had lost a bond) and 10 bands met 251 sites and 84 converged saddles, in 32,566 force calls, of which the last 3,764 gained little or nothing.", "barrier_eV": {"r²SCAN": 4.29, "r²SCAN+rVV10": 4.23, "PBEsol": 3.69, "HSE06": 4.34, "DD-PBE0": 4.42}, "r²SCAN": {"lowest_site": {"film's_bonds_changed": {"broken": {"Si–C": 2, "N–H": 1}, "made": {"Si–N": 1, "C–H": 1}}, "neighbours_Å": "N 2.28, N 2.51, Si 2.70", "guest's_Bader_charge_e": 0.79, "cell's_moment_μB": 0, "lowest_empty_level": {"over_the_film's_valence_edge_eV": 3.38, "share_on_the_guest": 0.33}, "film's_strain_energy_eV": 3.75, "atoms_within_3.6_Å_of_the_guest_xyz": "N 1.33 -0.56 1.77; N 1.63 1.81 -0.59; H 0.38 -2.57 0.53; Si -0.97 1.55 1.99; H 2.29 1.21 -1.08; H 1.63 -2.67 -0.72; C 1.41 -2.87 0.33; H -2.36 0.50 -2.29; Si 2.44 -1.82 1.44; Si 1.96 0.70 2.65; H -2.00 -2.73 0.00; Si 0.89 2.89 -1.76; H -2.04 2.47 -1.43; H -1.73 -2.59 1.75"}, "highest_top": {"distance_from_the_lowest_site_Å": 3.5, "film's_bonds_changed_since_then": {"made": {"N–H": 1}}, "neighbours_Å": "H 2.22, C 2.82, Si 3.04", "guest's_Bader_charge_e": 1.01, "cell's_moment_μB": 0, "lowest_empty_level": {"over_the_film's_valence_edge_eV": 2.6, "share_on_the_guest": 0.37}, "film's_strain_energy_eV": 6.77, "atoms_within_3.6_Å_of_the_guest_xyz": "H 0.40 1.31 -1.74; N 1.45 1.57 -1.05; C -0.77 0.75 -2.38; H -0.34 -1.48 2.30; C 1.63 -2.27 -0.38; H -0.87 -0.27 -2.75; H -2.82 -0.32 -0.73; H -1.73 1.17 -2.12; H -2.26 1.96 0.38; Si 0.10 -3.04 0.15; C -0.67 -2.39 1.79; Si 2.74 0.48 -1.47; Si 1.20 -2.19 -2.14; N 3.31 -0.15 0.09; H 1.68 2.04 2.08; C 1.94 -0.58 -2.74; H -2.97 -0.96 1.43; C -0.53 -2.98 -1.67; Si 1.85 2.95 -0.14; H -0.38 1.35 -3.21"}, "hops": [{"top_eV": 2.41, "neighbours_at_the_top_Å": "N 2.17", "next_site_eV": 2.15, "neighbours_there_Å": "N 2.33, N 2.53, C 2.66", "guest_moves_Å": 4.2, "film's_largest_move_Å": 1.6}, {"top_eV": 4.29, "neighbours_at_the_top_Å": "H 2.22, C 2.82, Si 3.04", "next_site_eV": 2.45, "neighbours_there_Å": "C 2.30, N 2.41, Si 2.79", "guest_moves_Å": 2.8, "film's_largest_move_Å": 4.9, "lesser_sites_passed": 1}, {"top_eV": 2.84, "neighbours_at_the_top_Å": "C 2.31, N 2.41, Si 2.76", "next_site_eV": 2.38, "neighbours_there_Å": "C 2.31, N 2.41, Si 2.74", "guest_moves_Å": 0.1, "film's_largest_move_Å": 1.0}, {"top_eV": 4.27, "neighbours_at_the_top_Å": "N 2.39, Si 2.68, C 2.69", "next_site_eV": 0.8, "neighbours_there_Å": "C 2.31, Si 2.71", "guest_moves_Å": 3.3, "film's_largest_move_Å": 2.7, "lesser_sites_passed": 2}, {"top_eV": 1.43, "neighbours_at_the_top_Å": "none (the nearest is H at 2.49)", "next_site_eV": 1.61, "neighbours_there_Å": "N 2.74", "guest_moves_Å": 4.3, "film's_largest_move_Å": 1.7, "lesser_sites_passed": 1}, {"top_eV": 3.17, "neighbours_at_the_top_Å": "H 1.89", "next_site_eV": 1.34, "neighbours_there_Å": "H 1.87, C 2.31", "guest_moves_Å": 4.9, "film's_largest_move_Å": 2.1, "lesser_sites_passed": 4}], "film's_bonds_changed_at_the_end": {"broken": {"Si–N": 1, "C–H": 2}, "made": {"Si–C": 2, "N–H": 1}}, "lasting_change_in_the_film_eV": -2.39}}, "cell 3": {"search": "115 pulls and 4 bands met 65 sites and 4 converged saddles, in 4,684 force calls, of which the last 3,724 gained little or nothing.", "barrier_eV": {"r²SCAN": 2.55, "r²SCAN+rVV10": 2.55, "PBEsol": 2.47, "HSE06": 2.63, "DD-PBE0": 2.66}, "r²SCAN": {"lowest_site": {"film's_bonds_changed": {"broken": {"N–H": 1}}, "neighbours_Å": "H 1.87, N 2.27", "guest's_Bader_charge_e": 0.99, "cell's_moment_μB": 0, "highest_filled_level": {"over_the_film's_valence_edge_eV": 0.09, "share_on_the_guest": 0.25}, "lowest_empty_level": {"over_the_film's_valence_edge_eV": 3.39, "share_on_the_guest": 0.42}, "film's_strain_energy_eV": 5.06, "atoms_within_3.6_Å_of_the_guest_xyz": "H -1.06 -1.33 -0.78; N -0.32 -0.85 2.07; N 2.40 -1.15 -1.01; H 2.31 1.41 1.00; H 0.63 2.77 -0.58; H -0.25 2.20 -2.00; H -2.94 -0.27 1.00; H -0.51 -3.05 0.73; H 2.66 -0.60 1.80; H 0.51 2.17 2.42; Si -0.40 -2.55 2.12; C 0.11 3.09 -1.48; Si 2.45 -0.20 -2.47; N 2.57 1.38 -1.96; Si -0.24 0.04 3.53"}, "highest_top": {"distance_from_the_lowest_site_Å": 6.9, "film's_bonds_changed_since_then": "none", "neighbours_Å": "H 1.83", "guest's_Bader_charge_e": 1.03, "cell's_moment_μB": 0, "film's_strain_energy_eV": 5.56, "atoms_within_3.6_Å_of_the_guest_xyz": "H 0.00 0.59 -1.74; H 2.14 -0.22 -1.00; H 0.12 2.24 1.16; H -2.04 0.68 -1.34; H -0.71 -1.95 -1.45; H -0.09 -2.53 0.17; C -0.01 -2.61 -0.92; C -2.78 0.42 -0.57; H 2.24 -1.58 1.10; H -2.88 -0.67 -0.51; H 1.84 1.09 2.21; H -0.97 1.09 2.76; C 2.53 -0.94 -1.73; H 2.77 1.76 0.81; Si -2.91 1.37 1.07; C 0.29 3.33 1.18"}, "hops": [{"top_eV": 2.3, "top_is": "a site with next to no barrier beside it", "neighbours_at_the_top_Å": "H 1.85, H 2.18", "next_site_eV": 0.0, "neighbours_there_Å": "H 1.87, N 2.26", "guest_moves_Å": 0.0, "film's_largest_move_Å": 1.8, "lesser_sites_passed": 2}, {"top_eV": 2.55, "neighbours_at_the_top_Å": "H 1.83", "next_site_eV": 0.0, "neighbours_there_Å": "H 1.87, N 2.26", "guest_moves_Å": 11.0, "film's_largest_move_Å": 1.8, "lesser_sites_passed": 4}], "film's_bonds_changed_at_the_end": "none", "lasting_change_in_the_film_eV": 0.0}}, "cell 4": {"search": "5 paths that a learned potential proposed, 197 pulls and 11 bands met 101 sites and 32 converged saddles, in 9,890 force calls, of which the last 4,852 gained little or nothing.", "barrier_eV": {"r²SCAN": 2.82, "r²SCAN+rVV10": 2.75, "PBEsol": 2.59, "HSE06": 2.93, "DD-PBE0": 3.01}, "r²SCAN": {"lowest_site": {"film's_bonds_changed": {"broken": {"Si–C": 1}}, "neighbours_Å": "C 2.48, Si 2.63", "guest's_Bader_charge_e": 0.61, "cell's_moment_μB": 0, "highest_filled_level": {"over_the_film's_valence_edge_eV": 0.55, "share_on_the_guest": 0.26}, "film's_strain_energy_eV": 1.59, "atoms_within_3.6_Å_of_the_guest_xyz": "H 1.38 -0.87 1.79; C 1.76 1.18 -1.29; Si -0.80 2.39 0.73; H -2.04 1.29 -1.18; H 1.07 -2.52 -0.88; C 2.36 -0.40 1.62; C -2.38 1.70 -0.21; Si 2.96 0.32 -0.18; H 0.35 -2.17 -2.44; C 1.21 -2.64 -1.96; H -0.50 0.81 -3.38"}, "highest_top": {"distance_from_the_lowest_site_Å": 8.7, "film's_bonds_changed_since_then": {"made": {"Si–C": 1}}, "neighbours_Å": "N 2.55", "guest's_Bader_charge_e": 0.26, "cell's_moment_μB": 0.0, "guest's_Hirshfeld_moment_μB": 0.05, "film's_strain_energy_eV": 0.58, "atoms_within_3.6_Å_of_the_guest_xyz": "H 1.96 -0.72 1.16; N -0.39 -2.08 -1.41; H -1.70 2.11 0.71; H 0.42 1.66 2.27; H 1.01 -0.61 2.69; C 1.71 -1.21 2.12; H -2.99 -0.91 0.45; N -2.22 -0.14 -2.27; Si -2.13 -1.77 -1.65; C 0.69 2.67 1.90; H 1.67 2.55 1.42; Si -0.71 3.21 0.71; N -0.10 1.57 -2.99; H -2.84 0.49 -1.79; C -2.89 -1.93 0.08; Si 0.44 -2.00 -2.96"}, "hops": [{"top_eV": 1.52, "neighbours_at_the_top_Å": "H 2.30, N 2.53", "next_site_eV": 1.35, "neighbours_there_Å": "N 2.36, Si 2.68", "guest_moves_Å": 4.4, "film's_largest_move_Å": 1.1, "lesser_sites_passed": 1}, {"top_eV": 2.75, "neighbours_at_the_top_Å": "H 2.23, N 2.48, N 2.56", "next_site_eV": 1.25, "neighbours_there_Å": "N 2.46, N 2.70, Si 2.76", "guest_moves_Å": 0.3, "film's_largest_move_Å": 3.2}, {"top_eV": 1.87, "neighbours_at_the_top_Å": "Si 2.67", "next_site_eV": 1.55, "neighbours_there_Å": "H 2.15, H 2.37, Si 2.85", "guest_moves_Å": 2.7, "film's_largest_move_Å": 1.0}, {"top_eV": 2.25, "neighbours_at_the_top_Å": "H 2.10", "next_site_eV": 2.39, "neighbours_there_Å": "N 2.62, Si 3.12", "guest_moves_Å": 4.3, "film's_largest_move_Å": 1.3, "lesser_sites_passed": 2}, {"top_eV": 2.82, "neighbours_at_the_top_Å": "N 2.55", "next_site_eV": 1.43, "neighbours_there_Å": "C 2.40, Si 2.70, N 2.76", "guest_moves_Å": 2.8, "film's_largest_move_Å": 2.4, "lesser_sites_passed": 2}], "film's_bonds_changed_at_the_end": {"broken": {"Si–C": 1}, "made": {"Si–C": 1}}, "lasting_change_in_the_film_eV": 0.0}}}, "doubts": ["Some of these results are doubtful; see the notes after them."], "notes_on_the_results": {"doubts": ["In cell 1 the guest leaves the film damaged, so a lower way probably exists, which may be a collective one."]}, "run_times": ["further relaxations at one charge, in r²SCAN at the searches' cutoff, in our DFT code, 4 runs (141 atoms): 1,180 to 2,552 s each on 8 vCPUs (AMD EPYC, Intel Xeon).", "a stretch of the search for hops, in r²SCAN at the searches' cutoff, in our DFT code, 10 runs (141 atoms): 4 to 8,135 s each on 16 vCPUs (AMD EPYC, Intel Xeon, Intel Xeon 6975P-C).", "single points in r²SCAN, with the search for lower states, in our DFT code, 12 runs (140 to 141 atoms): 37 to 971 s each on 8 vCPUs (AMD EPYC, AMD EPYC 9755, Intel Xeon).", "single points in r²SCAN, then r²SCAN+rVV10, then PBEsol, with the search for lower states, in our DFT code, 11 runs (141 atoms): 112 to 598 s each on 8 vCPUs (AMD EPYC, AMD EPYC 9755, Intel Xeon).", "single points in HSE06, then DD-PBE0, with the search for lower states, in our DFT code, 6 runs (141 atoms): 493 to 1,365 s each on 16 vCPUs (Intel Xeon).", "relaxations of the film with the guest taken out, in r²SCAN at the searches' cutoff, in our DFT code, 4 runs (140 atoms): 230 to 404 s each on 4 vCPUs (AMD EPYC, Intel Xeon).", "searches for saddles and their ends with a learned potential, and not DFT, 4 runs (141 atoms): 314 to 468 s each on one shared H100.", "saddles from proposed paths, in r²SCAN at the searches' cutoff, in our DFT code, 2 runs (141 atoms): 3,482 to 8,894 s each on 8 vCPUs (Intel Xeon).", "a stretch of the search for hops, in r²SCAN at the searches' cutoff, in our DFT code, 2 runs (141 atoms): 426 to 1,494 s each on one H100.", "bands that could complete a lower chain, in r²SCAN at the searches' cutoff, in our DFT code (141 atoms): 50 s on one H100.", "single points in HSE06, then DD-PBE0, with the search for lower states, in our DFT code, 5 runs (141 atoms): 28 to 51 s each on one H100."]}